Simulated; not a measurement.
{"formula": "HfZrC", "space_group": "C2/m", "property": "relaxed structure and formation energy", "method": {"name": "r²SCAN", "program": "dft", "known_error": "On alloys and other crystals with few anions or none in our tests, it missed measured formation enthalpies by 0.05 eV per atom and volumes by 1.5% on average. Its competing phases and elements may have used one too. Put on one zero, their energies agreed within 0.13 meV per atom in nine of ten, but about one magnetic run in fifty ended in another state."}, "notes": ["A learned potential took the relaxation's first steps, and DFT finished it. No distortion of lower symmetry was looked for, except any that an order of spins or orbitals brings, so the crystal may be unstable against one.", "The values with spin–orbit coupling rest on a further run, with no atom moved. All the others leave it out.", "The hull is built from a list of measured and predicted phases of these elements, in the same method. Most of those were relaxed by a learned potential and then loosely by DFT, which in a few left the potential's cell as it was.", "In our tests the cohesive energies of 22 transition metals missed by 0.4 eV per atom on average, and a compound carries its elements' errors in proportion.", "The states at the Fermi level are averaged over about 0.1 eV.", "A label such as C1 counts that element's sites, in the structure's order.", "The formation energy is relative to hcp Hf, ω-Zr (lower in r²SCAN than its usual form) and graphite.", "Our list of phases has no other structure of this formula, so none was compared."], "values": {"formation_energy_eV_per_atom": -0.723, "energy_above_hull_meV_per_atom": 41, "cohesive_energy_eV_per_atom": 7.28, "band_gap_eV": 0.0, "states_at_fermi_level_per_eV_per_atom": 0.58, "unenhanced_sommerfeld_coefficient_mJ_per_K2_per_mol_of_atoms": 1.37, "density_g_per_cm3": 9.27, "volume_Å3_per_atom": 16.82, "magnetic_order": "none", "formation_energy_with_spin_orbit_eV_per_atom": -0.725, "band_gap_with_spin_orbit_eV": 0.0, "states_at_fermi_level_with_spin_orbit_per_eV_per_atom": 0.59, "dimensions_of_bonding": 3, "is_polar": false, "nearest_neighbours_Å": {"Hf–C": 2.28, "Zr–C": 2.29}, "neighbours": {"Hf": "3 C at 2.28 Å, 5 Hf (1 at 3.12, 2 at 3.31 and 2 at 3.42 Å) and 7 Zr (2 at 3.14, 4 at 3.31 and 1 at 3.41 Å)", "Zr": "3 C at 2.29 Å, 7 Hf (2 at 3.14, 4 at 3.31 and 1 at 3.41 Å) and 5 Zr (1 at 3.16, 2 at 3.31 and 2 at 3.39 Å)", "C1": "2 Hf at 2.28 Å and 4 Zr at 2.29 Å [CHf₂Zr₄ octahedron, angles 87 to 93°]", "C2": "4 Hf at 2.28 Å and 2 Zr at 2.29 Å [CHf₄Zr₂ octahedron, angles 87 to 93°]"}, "lowest_mixture_of_other_formulas": [{"formula": "Hf3C2", "space_group": "Fddd", "share_of_atoms": 0.5, "formation_energy_eV_per_atom": -0.929, "structure_is_from": "Alexandria"}, {"formula": "Zr2C", "space_group": "Fd-3m", "share_of_atoms": 0.4, "formation_energy_eV_per_atom": -0.741, "structure_is_by_analogy": true}, {"formula": "HfZr2", "space_group": "P6/mmm", "share_of_atoms": 0.1, "formation_energy_eV_per_atom": -0.03, "structure_is_from": "OQMD"}], "energy_above_that_mixture_meV_per_atom": 41}, "structure": {"cell": {"a": 10.795, "b": 3.311, "c": 5.738, "beta": 100.23}, "sites": [["Hf", "4i", 0.1162, 0, 0.3722], ["Zr", "4i", 0.3817, 0, 0.1271], ["C", "2a", 0, 0, 0], ["C", "2d", 0, 0.5, 0.5]], "relaxed_in": "r²SCAN", "before_relaxation": {"source": "a calculated one from the Alexandria database", "space_group": "C2/m", "cell": {"a": 10.804, "b": 3.315, "c": 5.75, "beta": 99.94}, "sites": [["Hf", "4i", 0.1167, 0, 0.3713], ["Zr", "4i", 0.3807, 0, 0.1282], ["C", "2a", 0, 0, 0], ["C", "2d", 0, 0.5, 0.5]]}}, "notes_on_the_results": {"notes": ["No lower state came from starting with parallel or opposed spins."]}, "run_times": {"relaxation_and_ground_state": ["The learned potential PET-MAD, first guess at the structure, which DFT may not use (6 atoms): 13 s on 4 vCPUs (AMD EPYC).", "r²SCAN single point, 7 runs (6 atoms): from 9 s (384 k-points, light settings) to 33 s (384 k-points, spin-polarised, light settings) on 4 vCPUs (AMD EPYC), summing to 2.2 min.", "r²SCAN single point, 4 runs (12 atoms, 192 k-points, spin-polarised, light settings): 12 to 23 s each on 16 vCPUs (AMD EPYC), summing to 69 s.", "r²SCAN relaxation (6 atoms, 432 k-points, 6 steps): 11 s on 16 vCPUs (AMD EPYC).", "r²SCAN single point with band energies (6 atoms, 432 k-points, bands at 551 k-points): 10 s on 16 vCPUs (AMD EPYC).", "r²SCAN single point with density of states (6 atoms, 225 k-points, 1,800-point k-mesh for the density of states): 5 s on 16 vCPUs (AMD EPYC).", "r²SCAN+SOC single point with density of states (6 atoms, 225 k-points, 1,800-point k-mesh for the density of states): 24 s on 16 vCPUs (AMD EPYC).", "Together these used 41 vCPU-minutes."]}}